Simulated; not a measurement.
{"formula": "V3Sn", "space_group": "Pm-3n", "property": "magnetic ground state among collinear orders", "method": {"name": "r²SCAN", "program": "dft", "known_error": "On metals of V to Ni other than oxides and halides in our tests, it told rightly whether a magnet has a net moment or is an antiferromagnet in 82 of 96, made strong magnets' net moments 14% too large on average, and gave moments to 13 of 22 that have no magnetic order."}, "notes": ["The moments are spins alone, and a site's is that within a sphere whose radius is about 0.4 of its atom's shortest bond.", "The values with spin–orbit coupling rest on a further run, with no atom moved and the spins started along c. All the others leave it out.", "r²SCAN can give a metal moments that are too large, or that the real one lacks, and can choose the wrong order.", "r²SCAN's large moments on V made several metals' volumes over 5% too large in our tests."], "caution": "Some of these results are doubtful; see the notes after them.", "structure": {"cell": {"a": 5.027}, "sites": [["V", "6c", 0.25, 0, 0.5], ["Sn", "2a", 0, 0, 0]], "relaxed_in": "r²SCAN", "starting_structure": "a measured one from the Crystallography Open Database"}, "values": {"magnetic_order": "antiferromagnetic", "kind_of_order_is_decided_in_this_method": true, "net_moment_μB_per_formula_unit": 0.0, "site_moments_μB": {"V": [1.51, -1.51]}, "with_spin_orbit": {"sizes_of_spin_moments_μB": {"V": 1.51}}, "without_it_on_the_same_k_points": {"sizes_of_spin_moments_μB": {"V": 1.51}}, "list_of_orders": [{"order": "the ground state's order (spins opposed in all of the V–V pairs at 2.51 Å)", "energy_meV_per_magnetic_atom": -77}, {"order": "spins opposed in 2/3 of the V–V pairs at 2.51 Å", "energy_meV_per_magnetic_atom": -52}, {"order": "spins opposed in half of the V–V pairs at 2.51 Å (0.4 μB on V)", "energy_meV_per_magnetic_atom": -1.9}, {"order": "no moments", "energy_meV_per_magnetic_atom": 0}]}, "ground_state": {"method": "r²SCAN", "program": "dft", "energy_above_hull_meV_per_atom": 0}, "notes_on_the_results": {"notes": ["By their coarse meshes of k-points, the list's energies can be several meV off.", "Spins are opposed in all of the V–V pairs at 2.51 Å and in half at 3.08 Å. The spins form alternating (111) layers, 1.5 Å apart.", "This is the lowest state found from 18 collinear starts. The list's distances and energies, per V, are from rougher runs with fewer k-points, on one structure close to the final one. With the two compared states relaxed and with the full k-points, this state lies 55 meV per V below the state without moments.", "In its magnetic order, a distortion strains the crystal by up to 0.3% and shifts atoms by up to 0.04 Å, which is averaged out in the structure that is given.", "Spin–orbit coupling takes the ground state's density of states at the Fermi level from 0.18 to 0.30 per eV per atom."]}}